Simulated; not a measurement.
{"formula": "Y3Rh8Zn", "space_group": "R3m", "property": "optical response and colour of a metal", "method": {"name": "r²SCAN", "program": "dft", "known_error": "In our tests on 21 metals, its reflectance near 633 nm missed the measured one by 4 percentage points in the median, but by 19 to 28 in copper, TiN and AuAl₂, and in an earlier test by 38 in VN."}, "notes": ["The spectrum is that of independent particles, without local fields or spin–orbit coupling. The free electrons' damping isn't calculated, but taken as 0.1 eV. The transitions between bands are smeared by 0.1 eV, and their lifetimes, which would smooth peaks and dips, are left out.", "A reflectance is a flat surface's at normal incidence, and the colour is that of its mirror reflection in daylight. They and ε are means over polarisations. The film is free-standing and has that mean ε, and the sunlight is AM1.5G. The sphere is far smaller than the wavelength, and a value for a range is a mean over photon energy.", "The lowest plasmon is taken as the first energy at which ε₁ rises through zero with an ε₂ under 2, or under 5 if that zero is sharp. The strongest peak of energy loss can lie far higher. Over 8 eV ε₁ often grazes zero, so the plasmon can be many eV wide, and another zero could have counted. Its energy hasn't been tested against measurement."], "structure": {"cell": {"a": 5.251, "c": 25.664}, "sites": [["Y", "3a", 0, 0, 0], ["Y", "3a", 0, 0, 0.1291], ["Y", "3a", 0, 0, 0.5132], ["Rh", "3a", 0, 0, 0.3165], ["Rh", "3a", 0, 0, 0.8168], ["Rh", "9b", 0.1669, 0.8331, 0.3994], ["Rh", "9b", 0.167, 0.833, 0.9014], ["Zn", "3a", 0, 0, 0.6383]], "relaxed_in": "r²SCAN", "starting_structure": "a calculated one from the Alexandria database"}, "values": {"unscreened_plasma_energy_of_free_electrons_eV": 3.42, "least_unscreened_plasma_energy_over_polarisations_eV": 3.17, "polarisation_of_plasmon_and_onset": "across c", "lowest_plasmon_eV": 10.22, "interband_onset_eV": null, "reflectance_percent": {"450 nm": 60, "550 nm": 68, "633 nm": 68, "650 nm": 68}, "permittivity_at_633_nm": {"ε1": -12, "ε2": 30}, "interband_ε2": {"0.5 eV": 95, "0.75 eV": 71, "1 eV": 61, "1.25 eV": 46, "1.5 eV": 40, "2 eV": 28, "3 eV": 13, "5 eV": 7.8}, "plasmonic_quality_−ε1/ε2_at_633_nm": 0.4, "colour_CIELAB": {"L*": 85, "a*": -1, "b*": 7, "C*": 7}, "sunlight_absorbed_by_an_opaque_piece_percent": 33, "daylight_through_a_10_nm_film_percent": 18, "width_of_hyperbolic_range_eV": 0.0, "absorption_of_a_small_sphere_in_water_um2_per_um3": {"400 to 700 nm": 14, "700 to 1350 nm": 3.3}, "mean_interband_ε2_from_800_to_2500_nm": 60}, "ground_state": {"method": "r²SCAN", "program": "dft", "energy_above_hull_meV_per_atom": 62, "magnetic_order": "none"}, "notes_on_the_results": {"notes": ["The free electrons' plasma energy is 3.42 eV (3.5 across c and 3.2 along c). The plasmon is given for light polarised across c, where the crystal conducts best. With the transitions between bands, the lowest plasmon lies at 10.22 eV, where that polarisation's ε₁ rises through zero and ε₂, with the free electrons' part, is 1.2.", "For light polarised across c, the ε₂ of the transitions between bands is already over 1 at 0.3 eV, the lowest energy that is looked at, so no onset is given. A clear window, in which it stays under 1 just above the plasmon, is looked for only where the plasmon lies under 5 eV.", "The absorption of a small sphere of it in water has no strong, clear peak between 0.5 and 5 eV, but rises to 68 μm² per μm³ by 5 eV. The sphere's plasmon needs ε₁ near −3.5 and a small ε₂."]}, "run_times": {"this_property": ["r²SCAN single point with independent-particle optics (12 atoms, 320 k-points, 208 bands, k·p interpolation between the k-points): 2.6 min on 4 vCPUs (Intel Xeon)."]}}